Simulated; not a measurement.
{"material": "amorphous SiO₂/largely crystalline HfO₂ with an oxide layer of Sc", "family": "dipole layers between amorphous silica and largely crystalline hafnia", "design": {"dopant": "Sc", "codopant": null, "share": 50}, "added_cations_1e14_per_cm2": {"Sc": 7.26}, "method": "Learned potentials made this structure. NEP89 quenched the two films, and PET-MAD relaxed them, and then, with every mass set to 25 u, melted the middle of the stack at 5000 K, held it at 3200 K for 4.5 ps, cooled it to 1400 K in 9 ps and then to 100 K, and relaxed it. r²SCAN at 500 eV (PAW, Γ point, dipole correction) then relaxed it for up to 12 steps, towards 0.12 eV/Å. Atoms tagged 0 stayed where the potentials put them, and those tagged 2 moved as one body. The undoped stacks' and crystalline oxides' values were calculated beforehand in the DFT code, with the same PAW files. A threshold shift is the vacuum step of a blank, which is the same stack with a layer of HfO₂, less this stack's.", "check_against_measurements": "This method missed its check: for six elements, differences between mean shifts were 0.32 V off, where 0.25 was allowed and predicting no change gives 0.44. That supports a large change's direction, and not its size. The other quantities are unchecked. Measured with Sc alone, in other stacks: −0.05 V for a whole film of its oxide, with fixed charge taken out (Adachi et al., ECS Transactions 11(4), 157, 2007).", "limits": "There is no silicon channel, gate metal or fixed charge, and the layer was put at the interface by hand. The potentials have no explicit long-range electrostatics. PET-MAD's energies favour large dipoles more than r²SCAN's do, so it probably exaggerates differences between layers. The slab's free faces can set its gap. The melt's height is fixed by an assumed volume for each oxide, which the added thickness mostly repeats.", "note": "This is one small glass. Its step scatters from glass to glass by 0.6 to 1.2 V, depending on the layer, so only the mean of many is a prediction. A state's shares are as the DFT code divides it among the atoms, and another division would give other shares.", "zero_of_the_shifts": "The blank only adds HfO₂ to HfO₂, which should shift nothing, yet its vacuum step lies 0.26 ± 0.05 V from that of the stack with no layer, for an unknown cause. So the zero of these shifts is unsure by about that much, and those from the blank were mostly more negative than the measured ones. This layer's mean shift is negative from the blank and positive from the stack with no layer, so the calculation doesn't show which way it moves a threshold.", "threshold_shift_of_all_cells_V": {"mean": -0.062, "standard_error": 0.065, "cells": 127, "mean_from_the_stack_with_no_layer": 0.209}, "r2SCAN": {"vacuum_step_hafnia_less_silica_eV": -1.641, "slab_gap_eV": 4.086, "highest_filled_state_shares": {"Si": 0.01, "O": 0.94, "Hf": 0.02, "Sc": 0.03}, "lowest_empty_state_shares": {"Si": 0.0, "O": 0.4, "Hf": 0.6, "Sc": 0.01}, "threshold_shift_V": -0.225, "largest_force_left_eV_per_angstrom": 0.092, "dopants": {"Sc": {"effective_coordination_number": 4.98, "oxygen_bond_angstrom": 2.084, "share_of_its_oxygens_on_Si": 0.52, "share_of_its_oxygens_on_Hf": 0.58}}, "Si_O_Si_bridges": 40, "oxygens_on_one_Si": 16, "O_O_bonds": 0}, "structure_from_the_learned_potentials": {"cell_angstrom": [10.5, 10.5, 29.0], "elements": "Si O O O O Si O Si O O O O O O O O Si O O O O Si Si O Si Si Si Si O O O O O O O O O Si O O O Si Si O O O Si O Si Si Si Si O O Si O O O O O O O Si Si O O Si Si O Si O O O O O O O Hf O O O O O O Hf Hf Hf Hf Hf Hf Hf O O Hf Hf Hf Hf Hf Hf Hf Hf Hf Hf O O O O O Hf O O O Hf O O Hf O O O O O O O O O O O O O Hf O O Hf O O O O O Hf O O O O O O Sc Sc O O O O O O O Sc Sc Sc Sc O O Sc O O Sc", "tags": "00000110011001011111111110001000100000011011111001110100100101001111111022111212111212111222212111111221221221112122111222122212221122221112211211111111111111111111", "positions_angstrom": [[9.438, 1.567, 7.477], [3.667, 6.087, 7.637], [10.252, 8.343, 5.857], [7.912, 2.169, 7.63], [0.241, 3.894, 8.758], [1.358, 5.348, 13.875], [9.088, 10.191, 13.394], [0.986, 3.529, 7.385], [6.335, 0.138, 7.392], [5.83, 6.715, 12.165], [6.769, 2.974, 11.571], [3.45, 8.221, 9.16], [4.907, 9.695, 5.5], [1.31, 2.242, 10.792], [9.073, 8.654, 8.356], [1.384, 1.199, 13.405], [1.015, 6.848, 11.509], [4.097, 1.243, 18.806], [0.215, 4.197, 14.161], [3.096, 9.832, 12.262], [4.296, 5.968, 14.169], [6.192, 7.526, 10.809], [9.024, 0.626, 12.097], [2.617, 7.055, 11.494], [10.046, 4.899, 9.836], [6.342, 1.71, 7.747], [2.511, 9.424, 8.57], [1.383, 8.343, 6.06], [9.228, 2.258, 12.459], [2.467, 2.821, 7.507], [5.47, 8.047, 7.44], [5.261, 2.635, 6.931], [8.943, 4.292, 10.906], [9.355, 0.16, 6.696], [1.267, 4.969, 6.711], [10.402, 2.577, 6.621], [9.43, 6.233, 9.097], [3.481, 10.419, 5.912], [10.253, 1.352, 8.871], [1.817, 10.348, 9.658], [5.446, 6.607, 9.638], [2.72, 5.62, 6.39], [2.393, 10.463, 13.599], [0.757, 5.4, 10.781], [6.015, 1.786, 9.344], [5.395, 8.949, 10.835], [3.475, 1.756, 15.559], [7.583, 8.795, 6.111], [6.082, 9.27, 6.576], [6.386, 1.544, 10.899], [4.724, 9.845, 12.017], [9.194, 7.711, 9.689], [2.229, 6.995, 5.626], [10.236, 0.157, 11.161], [9.071, 9.065, 6.767], [2.196, 9.582, 5.341], [1.778, 9.487, 14.71], [1.453, 8.596, 7.666], [3.56, 4.339, 5.724], [7.767, 7.768, 10.489], [3.37, 10.364, 7.552], [10.47, 7.885, 10.743], [4.518, 7.212, 8.449], [3.714, 2.834, 6.41], [0.554, 3.568, 17.971], [7.817, 4.294, 13.576], [8.407, 9.483, 14.716], [8.166, 3.564, 12.193], [4.842, 1.321, 16.341], [0.699, 0.934, 10.111], [5.118, 0.886, 11.659], [3.457, 1.497, 5.481], [0.334, 9.857, 21.632], [3.838, 2.083, 21.84], [2.231, 1.269, 16.483], [9.166, 8.658, 19.926], [5.684, 6.011, 19.224], [7.337, 0.61, 23.221], [6.972, 0.972, 18.307], [7.333, 9.856, 21.634], [1.929, 0.633, 19.784], [8.97, 5.866, 16.23], [9.029, 0.671, 19.709], [5.585, 7.017, 23.652], [7.35, 4.861, 19.586], [3.836, 0.609, 23.22], [7.472, 9.818, 19.447], [5.511, 7.51, 17.581], [2.085, 2.094, 18.425], [2.085, 8.448, 22.117], [9.086, 3.201, 22.136], [9.084, 4.575, 23.606], [2.087, 1.76, 23.656], [0.01, 4.604, 16.232], [5.586, 8.447, 22.116], [2.125, 7.385, 18.333], [0.204, 10.06, 19.508], [5.604, 2.436, 17.918], [4.127, 4.931, 15.898], [3.882, 4.825, 19.471], [3.722, 9.973, 19.578], [7.335, 5.867, 23.231], [3.835, 5.868, 23.23], [3.685, 6.163, 17.583], [9.085, 7.016, 23.652], [5.584, 9.822, 23.583], [3.735, 8.67, 18.041], [2.083, 4.575, 23.605], [5.587, 3.199, 22.137], [5.254, 8.552, 15.898], [5.503, 3.478, 19.936], [0.212, 0.942, 17.89], [0.335, 5.866, 23.23], [9.164, 3.493, 19.975], [3.834, 4.607, 21.651], [0.336, 0.61, 23.22], [0.542, 6.153, 17.77], [7.346, 3.62, 18.073], [2.145, 5.962, 19.76], [0.334, 4.608, 21.65], [5.585, 4.575, 23.605], [7.336, 4.609, 21.65], [2.052, 8.625, 20.001], [0.336, 2.085, 21.841], [9.088, 9.82, 23.585], [2.084, 7.016, 23.65], [1.844, 5.578, 15.417], [3.836, 7.331, 21.835], [0.334, 7.33, 21.833], [9.086, 8.446, 22.117], [9.502, 9.168, 15.9], [8.973, 5.966, 19.188], [2.087, 3.199, 22.136], [9.086, 1.759, 23.658], [7.335, 7.33, 21.834], [7.338, 2.085, 21.842], [7.721, 8.086, 14.329], [9.081, 3.183, 16.251], [0.29, 4.878, 19.517], [5.588, 1.76, 23.659], [2.087, 9.822, 23.585], [2.111, 3.448, 20.013], [7.373, 8.301, 17.985], [3.831, 9.856, 21.632], [0.634, 8.779, 17.832], [0.976, 2.872, 12.591], [5.92, 7.388, 14.287], [7.66, 0.562, 11.206], [0.686, 6.632, 13.112], [6.038, 6.152, 16.148], [3.712, 0.727, 14.303], [7.41, 0.125, 15.277], [2.354, 4.555, 12.829], [5.384, 9.288, 13.384], [0.715, 10.134, 16.245], [8.932, 2.178, 18.252], [3.914, 5.828, 12.24], [7.533, 4.396, 15.622], [5.712, 3.663, 16.152], [3.274, 3.263, 15.118], [9.26, 7.409, 17.541], [5.583, 9.075, 19.935], [3.67, 3.589, 17.869], [5.533, 10.315, 15.146]]}, "structure_after_r2SCAN": {"cell_angstrom": [10.5, 10.5, 29.0], "elements": "Si O O O O Si O Si O O O O O O O O Si O O O O Si Si O Si Si Si Si O O O O O O O O O Si O O O Si Si O O O Si O Si Si Si Si O O Si O O O O O O O Si Si O O Si Si O Si O O O O O O O Hf O O O O O O Hf Hf Hf Hf Hf Hf Hf O O Hf Hf Hf Hf Hf Hf Hf Hf Hf Hf O O O O O Hf O O O Hf O O Hf O O O O O O O O O O O O O Hf O O Hf O O O O O Hf O O O O O O Sc Sc O O O O O O O Sc Sc Sc Sc O O Sc O O Sc", "tags": "00000110011001011111111110001000100000011011111001110100100101001111111022111212111212111222212111111221221221112122111222122212221122221112211211111111111111111111", "positions_angstrom": [[9.438, 1.567, 7.477], [3.667, 6.087, 7.637], [10.252, 8.343, 5.857], [7.912, 2.169, 7.63], [0.241, 3.894, 8.758], [1.505, 5.434, 13.766], [9.227, 10.231, 13.354], [0.986, 3.529, 7.385], [6.335, 0.138, 7.392], [5.924, 6.805, 12.116], [6.865, 3.036, 11.559], [3.45, 8.221, 9.16], [4.907, 9.695, 5.5], [1.385, 2.292, 10.739], [9.073, 8.654, 8.356], [1.436, 1.261, 13.384], [1.118, 6.914, 11.428], [4.248, 1.466, 18.658], [0.348, 4.304, 14.074], [3.165, 9.905, 12.186], [4.394, 6.085, 14.049], [6.243, 7.596, 10.749], [9.106, 0.685, 12.083], [2.722, 7.113, 11.426], [10.11, 4.935, 9.828], [6.342, 1.71, 7.747], [2.511, 9.424, 8.57], [1.383, 8.343, 6.06], [9.301, 2.304, 12.478], [2.467, 2.821, 7.507], [5.47, 8.047, 7.44], [5.261, 2.635, 6.931], [9.068, 4.331, 10.946], [9.355, 0.16, 6.696], [1.267, 4.969, 6.711], [10.402, 2.577, 6.621], [9.43, 6.233, 9.097], [3.481, 10.419, 5.912], [10.253, 1.352, 8.871], [1.848, 10.377, 9.645], [5.465, 6.626, 9.634], [2.72, 5.62, 6.39], [2.49, 10.548, 13.527], [0.863, 5.473, 10.691], [6.048, 1.827, 9.345], [5.45, 9.023, 10.735], [3.619, 1.91, 15.411], [7.583, 8.795, 6.111], [6.082, 9.27, 6.576], [6.467, 1.609, 10.888], [4.789, 9.914, 11.93], [9.239, 7.722, 9.674], [2.229, 6.995, 5.626], [10.316, 0.22, 11.157], [9.071, 9.065, 6.767], [2.196, 9.582, 5.341], [1.935, 9.573, 14.67], [1.453, 8.596, 7.666], [3.56, 4.339, 5.724], [7.819, 7.814, 10.471], [3.37, 10.364, 7.552], [10.539, 7.929, 10.682], [4.518, 7.212, 8.449], [3.714, 2.834, 6.41], [0.744, 3.818, 17.834], [7.918, 4.386, 13.554], [8.502, 9.543, 14.651], [8.259, 3.618, 12.201], [4.98, 1.472, 16.194], [0.749, 0.981, 10.084], [5.181, 0.967, 11.629], [3.457, 1.497, 5.481], [0.49, 10.102, 21.454], [3.994, 2.328, 21.662], [2.376, 1.453, 16.35], [9.323, 8.883, 19.736], [5.829, 6.23, 19.095], [7.493, 0.856, 23.043], [7.135, 1.193, 18.143], [7.489, 10.102, 21.456], [2.078, 0.86, 19.613], [9.083, 6.045, 16.135], [9.171, 0.89, 19.566], [5.741, 7.263, 23.474], [7.501, 5.087, 19.413], [3.992, 0.854, 23.042], [7.619, 10.029, 19.269], [5.641, 7.697, 17.452], [2.233, 2.321, 18.266], [2.241, 8.693, 21.939], [9.242, 3.446, 21.958], [9.24, 4.82, 23.428], [2.243, 2.006, 23.478], [0.136, 4.808, 16.115], [5.742, 8.693, 21.938], [2.27, 7.615, 18.172], [0.354, 10.296, 19.337], [5.745, 2.63, 17.759], [4.243, 5.084, 15.786], [4.016, 5.045, 19.309], [3.868, 10.195, 19.406], [7.491, 6.112, 23.053], [3.991, 6.113, 23.052], [3.815, 6.359, 17.463], [9.241, 7.262, 23.474], [5.74, 10.067, 23.405], [3.893, 8.88, 17.889], [2.239, 4.82, 23.427], [5.742, 3.445, 21.959], [5.364, 8.687, 15.761], [5.659, 3.698, 19.76], [0.332, 1.184, 17.731], [0.491, 6.112, 23.052], [9.308, 3.72, 19.804], [3.989, 4.853, 21.473], [0.492, 0.856, 23.042], [0.675, 6.405, 17.615], [7.485, 3.867, 17.879], [2.282, 6.199, 19.609], [0.49, 4.854, 21.472], [5.741, 4.821, 23.427], [7.492, 4.854, 21.472], [2.204, 8.856, 19.834], [0.492, 2.331, 21.663], [9.244, 10.065, 23.406], [2.24, 7.262, 23.472], [1.999, 5.694, 15.302], [3.992, 7.576, 21.657], [0.49, 7.576, 21.655], [9.242, 8.692, 21.939], [9.606, 9.279, 15.842], [9.125, 6.191, 19.062], [2.243, 3.445, 21.958], [9.242, 2.005, 23.48], [7.491, 7.576, 21.656], [7.493, 2.33, 21.664], [7.841, 8.141, 14.273], [9.258, 3.354, 16.159], [0.436, 5.132, 19.358], [5.744, 2.005, 23.481], [2.242, 10.067, 23.407], [2.29, 3.675, 19.853], [7.504, 8.497, 17.827], [3.987, 10.101, 21.454], [0.819, 9.041, 17.67], [1.062, 2.942, 12.533], [6.017, 7.486, 14.182], [7.731, 0.622, 11.207], [0.796, 6.708, 13.03], [6.141, 6.287, 16.049], [3.811, 0.857, 14.168], [7.506, 0.207, 15.16], [2.468, 4.625, 12.715], [5.479, 9.359, 13.275], [0.809, 10.364, 16.086], [9.066, 2.393, 18.117], [4.032, 5.878, 12.124], [7.65, 4.563, 15.596], [5.829, 3.806, 16.012], [3.436, 3.41, 14.955], [9.405, 7.652, 17.368], [5.734, 9.304, 19.768], [3.806, 3.798, 17.703], [5.626, 10.442, 14.999]]}, "run_times": ["melt and quench of 2 cells with the learned potential PET-MAD, 64 runs (164 atoms): 3,988 to 5,623 s each on 4 vCPUs (AMD EPYC).", "r²SCAN relaxation, 127 runs (164 atoms): 100 to 1,087 s each on 16 vCPUs (AMD EPYC, Intel Xeon).", "HSE06 single point, 4 runs (164 atoms): 388 to 533 s each on 16 vCPUs (AMD EPYC)."]}